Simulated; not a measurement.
{"formula": "Pd4PtAg3", "space_group": "C2/m", "property": "plasma frequency and Fermi velocity", "method": {"name": "r²SCAN", "program": "The DFT code and BoltzTraP2 26.3.1", "known_error": "In our tests on 28 metals, its plasma frequencies missed the measured ones by 13% in the median and were mostly too high, most of all in the magnets Fe and FeSn, at 1.7 and 2.6 times the measured."}, "notes": ["BoltzTraP2 interpolated the bands from 10133 irreducible k-points. The sums over the Fermi surface are at 300 K, without spin–orbit coupling. The plasma frequency is Drude's, unscreened. All electrons are taken to have one mean free path λ, which isn't calculated. Correlations that make electrons heavier are left out."], "structure": {"cell": {"a": 9.733, "b": 5.615, "c": 4.903, "beta": 109.94}, "sites": [["Pd", "4e", 0.25, 0.25, 0], ["Pd", "4i", 0.2468, 0, 0.4907], ["Pt", "2a", 0, 0, 0], ["Ag", "2b", 0, 0.5, 0], ["Ag", "4h", 0, 0.2498, 0.5]], "relaxed_in": "r²SCAN", "starting_structure": "a calculated one from the Alexandria database"}, "values": {"plasma_frequency_eV": 4.88, "rms_fermi_velocity_1e5_m_per_s": 3.77, "resistivity_times_mean_free_path_1e-16_ohm_m2": 9.68, "lowest_plasma_frequency_eV": 4.56, "highest_plasma_frequency_eV": 5.11, "resistivity_times_mean_free_path_along_best_axis_1e-16_ohm_m2": 8.67, "resistivity_times_mean_free_path_along_worst_axis_1e-16_ohm_m2": 10.7}, "ground_state": {"method": "r²SCAN", "program": "dft", "energy_above_hull_meV_per_atom": 31, "magnetic_order": "none"}, "notes_on_the_results": {"notes": ["The plasma frequency is 5.11 eV along b, 4.96 at 6° from the normal to the bc plane and 4.56 at 6° from c, with a root mean square of 4.88. On their own k-mesh, these sums have 1.01 states per eV and atom at the Fermi level.", "The resistivity times λ is 8.67 × 10⁻¹⁶ Ω m² along b, 9.89 at 13° from [101] and 10.7 at 23° from c, with a harmonic mean of 9.68."]}, "run_times": {"this_property": ["r²SCAN single point with band energies, 22 runs (8 atoms, 384 k-points): from 12 s (bands at 184 k-points) to 28 s (bands at 476 k-points) on 16 vCPUs (AMD EPYC), summing to 7.2 min.", "BoltzTraP2, band interpolation and Boltzmann transport, 3 runs (8 atoms, 8 bands): from 11 s (184 irreducible k-points) to 23 s (1,274 irreducible k-points) on 4 vCPUs (AMD EPYC), summing to 46 s.", "BoltzTraP2, band interpolation and Boltzmann transport, 2 runs (8 atoms, 8 bands): 39 s (3,614 irreducible k-points) and 8.2 min (10,133 irreducible k-points) on 32 vCPUs (AMD EPYC).", "Together these used 6.7 vCPU-hours."]}}